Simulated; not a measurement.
{"formula": "Mg2Au8Ge", "space_group": "Immm", "property": "Bader charges", "method": {"name": "r²SCAN, with Bader's analysis of the density", "program": "our DFT code", "known_error": "In our tests on over 100 crystals, our DFT code's and VASP's mean charges of an element differed by 0.01 e in the median, and by about 0.3 e at most, in perchlorates, where our DFT code's match a calculation with all the electrons."}, "notes": ["Sites are numbered by element in the order of the structure's list, and are given only where an element's atoms differ by 0.05 e or more.", "A Bader charge is not an oxidation state: in a salt it's usually smaller, and in an alloy it also counts how the atoms share the space.", "Our own script averages the atoms' charges, and gives any maximum of the density on a bond between two like atoms of a non-metal or metalloid to those atoms.", "Electrons between the atoms, as in an electride, count as an atom's unless the density has a maximum there.", "The values leave out spin–orbit coupling."], "values": {"mean_charges_e": {"Mg": 1.66, "Au": -0.49, "Ge": 0.61}, "charges_of_unlike_sites_e": {"Au1": -0.39, "Au2": -0.45, "Au3": -0.56}, "mean_basin_volumes_Å3": {"Mg": 5.6, "Au": 21.5, "Ge": 13.2}}, "structure": {"cell": {"a": 4.61, "b": 6.207, "c": 13.74}, "sites": [["Mg", "4i", 0, 0, 0.1871], ["Au", "4g", 0, 0.2357, 0], ["Au", "4j", 0.5, 0, 0.3141], ["Au", "8l", 0, 0.2708, 0.3627], ["Ge", "2c", 0.5, 0.5, 0]], "relaxed_in": "r²SCAN", "starting_structure": "a calculated one from the Alexandria database"}, "ground_state": {"method": "r²SCAN", "program": "our DFT code", "energy_above_hull_meV_per_atom": 67, "magnetic_order": "none"}, "run_times": {"this_property": ["Our DFT code, r²SCAN single point with Bader charges (11 atoms, 480 k-points): 48 s on 4 vCPUs (AMD EPYC)."]}}